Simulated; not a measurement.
{"formula": "C17H13F3O2S", "space_group": "P-1", "property": "relaxed structure and formation energy", "method": {"name": "r²SCAN+rVV10", "program": "dft", "known_error": "On molecular and organic crystals with hydrogen in our tests, none with a Hubbard U, it put 14 formation energies 0.1 eV per atom below their measured enthalpies, and made volumes 5% too small, on average. Its competing phases and elements may have used any of our builds. Put on one zero, their energies agreed within 0.13 meV per atom in nine of ten, but about one magnetic run in fifty ended in another state."}, "notes": ["The hull is built from a list of measured and predicted phases of these elements, in the same method. Most of those were relaxed by a learned potential and then loosely by DFT, which in a few left the potential's cell as it was.", "The formation energy leaves out zero-point energy, which matters with so much hydrogen.", "The cohesive energy is relative to free atoms, and not to free molecules.", "An organic compound can lie far above the hull and still keep, since its bonds change only over high barriers.", "The groups are judged by their atoms' distances, and leave out bonds to metals.", "A label such as C1 counts that element's sites, in the structure's order.", "The formation energy is relative to graphite, H₂ molecules, O₂ molecules, orthorhombic S₈ and F₂ molecules.", "Our list of phases has no other structure of this formula, so none was compared.", "In a crystal of molecules, the gap in r²SCAN+rVV10 was typically 35 to 45% narrower than by G₀W₀ in our tests."], "values": {"formation_energy_eV_per_atom": -0.307, "energy_above_hull_meV_per_atom": 220, "cohesive_energy_eV_per_atom": 5.11, "band_gap_eV": 2.74, "gap_is_direct": false, "least_direct_gap_eV": 2.79, "density_g_per_cm3": 1.5, "volume_Å3_per_atom": 10.41, "magnetic_order": "none", "covalent_groups_of_non_metals_per_formula_unit": {"C17H13F3O2S": 1}, "dimensions_of_bonding": 0, "is_polar": false, "nearest_neighbours_Å": {"H–O": 1.01, "C–H": 1.08, "C–O": 1.24, "C–C": 1.34, "C–F": 1.35, "C–S": 1.77}, "neighbours": {"C1, C3, C7, C8, C10, C11, C12, C15 and C16": "1 H at 1.08 to 1.09 Å and 2 C at 1.34 to 1.49 Å (C–C–C 119 to 124°)", "C2, C5 and C9": "3 C at 1.40 to 1.49 Å", "C4 and C6": "2 C at 1.34 to 1.47 Å (119 to 122° apart) and 1 S at 1.77 Å", "C13": "2 O at 1.24 and 1.31 Å (124° apart) and 1 C at 1.47 Å", "C14": "3 H (2 at 1.09 and 1 at 1.10 Å) and 1 C at 1.49 Å", "C17": "3 F (2 at 1.35 and 1 at 1.36 Å) and 1 C at 1.49 Å", "H1, H2, H3, H4, H5, H6, H7, H8, H9, H10, H11 and H12": "1 C at 1.08 to 1.10 Å", "H13": "1 O at 1.01 Å, facing 1 O at 1.57 Å (O–H···O 177°)", "O1": "1 C at 1.24 Å", "O2": "1 H at 1.01 Å and 1 C at 1.31 Å", "S": "2 C at 1.77 Å (99° apart)", "F1, F2 and F3": "1 C at 1.35 to 1.36 Å"}, "lowest_mixture_of_other_formulas": [{"formula": "C", "share_of_atoms": 0.431}, {"formula": "CH4", "space_group": "I-43m", "share_of_atoms": 0.208, "formation_energy_eV_per_atom": -0.258, "structure_is_from": "the Materials Project"}, {"formula": "(H3O)(HF)F", "space_group": "P2_1/c", "share_of_atoms": 0.194, "formation_energy_eV_per_atom": -1.46, "structure_is_from": "the Materials Project"}, {"formula": "(H3O)F", "space_group": "Pnma", "share_of_atoms": 0.139, "formation_energy_eV_per_atom": -1.363, "structure_is_from": "the Materials Project"}, {"formula": "S", "share_of_atoms": 0.028}], "energy_above_that_mixture_meV_per_atom": 220}, "structure": {"cell": {"a": 6.083, "b": 9.747, "c": 13.046, "alpha": 76.27, "beta": 86.35, "gamma": 88.94}, "sites": [["C", "2i", 0.004, 0.2298, 0.4447], ["C", "2i", 0.0123, 0.0342, 0.8406], ["C", "2i", 0.0225, 0.2195, 0.1302], ["C", "2i", 0.0601, 0.7483, 0.3743], ["C", "2i", 0.0634, 0.2863, 0.528], ["C", "2i", 0.0896, 0.8272, 0.1611], ["C", "2i", 0.1115, 0.0894, 0.1241], ["C", "2i", 0.1755, 0.8588, 0.5438], ["C", "2i", 0.1932, 0.7691, 0.8288], ["C", "2i", 0.2302, 0.0228, 0.8021], ["C", "2i", 0.2391, 0.807, 0.0858], ["C", "2i", 0.2432, 0.836, 0.3646], ["C", "2i", 0.2522, 0.3826, 0.5123], ["C", "2i", 0.2852, 0.6302, 0.8167], ["C", "2i", 0.2998, 0.8906, 0.4479], ["C", "2i", 0.3189, 0.8923, 0.7971], ["C", "2i", 0.3716, 0.6755, 0.0935], ["H", "2i", 0.1014, 0.2575, 0.3703], ["H", "2i", 0.1224, 0.3138, 0.1038], ["H", "2i", 0.2175, 0.9022, 0.609], ["H", "2i", 0.2315, 0.6052, 0.7447], ["H", "2i", 0.2729, 0.8887, 0.0143], ["H", "2i", 0.2809, 0.0829, 0.0945], ["H", "2i", 0.2294, 0.5443, 0.8827], ["H", "2i", 0.3275, 0.1182, 0.7756], ["H", "2i", 0.3418, 0.8608, 0.2906], ["H", "2i", 0.4432, 0.9582, 0.4372], ["H", "2i", 0.4647, 0.6311, 0.8108], ["H", "2i", 0.4883, 0.885, 0.767], ["H", "2i", 0.5082, 0.4509, 0.4252], ["O", "2i", 0.2844, 0.4546, 0.5761], ["O", "2i", 0.3803, 0.3853, 0.427], ["S", "2i", 0.0058, 0.3165, 0.7357], ["F", "2i", 0.2524, 0.5618, 0.0876], ["F", "2i", 0.476, 0.6385, 0.1843], ["F", "2i", 0.4701, 0.3071, 0.986]], "relaxed_in": "r²SCAN+rVV10", "before_relaxation": {"source": "a measured one from the Crystallography Open Database", "space_group": "P-1", "cell": {"a": 6.195, "b": 9.868, "c": 13.376, "alpha": 77.04, "beta": 85.51, "gamma": 89.77}, "sites": [["C", "2i", 0.0062, 0.2309, 0.4462], ["C", "2i", 0.0136, 0.0291, 0.8357], ["C", "2i", 0.0246, 0.2211, 0.1336], ["C", "2i", 0.054, 0.7535, 0.3755], ["C", "2i", 0.0663, 0.2845, 0.5286], ["C", "2i", 0.0842, 0.8327, 0.1666], ["C", "2i", 0.1095, 0.092, 0.1292], ["C", "2i", 0.1682, 0.8569, 0.5424], ["C", "2i", 0.1874, 0.7669, 0.8272], ["C", "2i", 0.2275, 0.0168, 0.7985], ["C", "2i", 0.2293, 0.8119, 0.0929], ["C", "2i", 0.2328, 0.8413, 0.3662], ["C", "2i", 0.2523, 0.3809, 0.5138], ["C", "2i", 0.2782, 0.628, 0.818], ["C", "2i", 0.2875, 0.8937, 0.4487], ["C", "2i", 0.3118, 0.8876, 0.7955], ["C", "2i", 0.3579, 0.6826, 0.0975], ["H", "2i", 0.0878, 0.2561, 0.3815], ["H", "2i", 0.1125, 0.3023, 0.1096], ["H", "2i", 0.2072, 0.8926, 0.5989], ["H", "2i", 0.2234, 0.6078, 0.7588], ["H", "2i", 0.2528, 0.8846, 0.0331], ["H", "2i", 0.2545, 0.0863, 0.1017], ["H", "2i", 0.2563, 0.5621, 0.8768], ["H", "2i", 0.3162, 0.0977, 0.7751], ["H", "2i", 0.3184, 0.8657, 0.3026], ["H", "2i", 0.4082, 0.9554, 0.4407], ["H", "2i", 0.4282, 0.6303, 0.8044], ["H", "2i", 0.4588, 0.8814, 0.771], ["H", "2i", 0.479, 0.4259, 0.4278], ["O", "2i", 0.2856, 0.4526, 0.5748], ["O", "2i", 0.3767, 0.3823, 0.4292], ["S", "2i", 0.0136, 0.3086, 0.7325], ["F", "2i", 0.2434, 0.5724, 0.089], ["F", "2i", 0.4576, 0.6443, 0.1844], ["F", "2i", 0.4874, 0.2979, 0.9801]]}}, "measured": ["Measured at 173 K: a = 6.195 Å, b = 9.868 Å, c = 13.376 Å, α = 77.04°, β = 85.51° and γ = 89.77° (Sonehara et al., Organic letters, 2017; COD 1546771). The relaxed volume is 5.6% smaller. In the measured cell, the relaxed fractional coordinates put every atom but H within 0.17 Å of its measured place, and every H within 0.31 Å. A measured place of H is often rough, above all where it was found with X-rays, which hardly see H and put it too near the atom that it is bonded to."], "notes_on_the_results": {"notes": ["DFT reaches this structure both by itself and after a learned potential has taken the relaxation's first steps. No distortion of lower symmetry was looked for, except any that an order of spins or orbitals brings, so the crystal may be unstable against one.", "Its volume ends 6% smaller than in the measured structure from which it began. The calculation leaves out thermal and zero-point expansion.", "The strongest bonds, judged by their lengths, form separate C₁₇H₁₃O₂SF₃ groups, and the shortest contact between those is H–O at 1.57 Å. Between atoms other than H it is O–O at 2.58 Å.", "No moments survive from a start with parallel spins.", "The band gap is indirect, from Γ to the zone-boundary point k = (0.5, 0.5, 0). The least direct gap lies at the zone-boundary point k = (0.5, 0.5, 0). Here k is in the reciprocal axes of the conventional cell."]}, "run_times": {"relaxation_and_ground_state": ["The learned potential PET-MAD, first guess at the structure, which DFT may not use (72 atoms): 46 s on 4 vCPUs (Intel Xeon).", "r²SCAN+rVV10 single point, 2 runs (72 atoms, spin-polarised): 19 s (16 k-points) and 19 s (12 k-points) on 16 vCPUs.", "r²SCAN+rVV10 relaxation, 4 runs (72 atoms): from 14 s (18 k-points, 2 steps) to 47 s (16 k-points, 15 steps) on 16 vCPUs (AMD EPYC), summing to 2.2 min.", "r²SCAN+rVV10 single point with band energies, 3 runs (72 atoms, 18 k-points): from 19 s (bands at 30 k-points) to 38 s (bands at 85 k-points) on 16 vCPUs, summing to 83 s.", "Together these used 71 vCPU-minutes."]}}